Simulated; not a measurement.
{"formula": "La2RhIrP2O2", "space_group": "P-4m2", "property": "magnetic ground state among collinear orders", "method": {"name": "r²SCAN", "program": "dft", "known_error": "On metals with no moment on V to Ni or in an f shell in our tests, it told rightly whether a magnet has a net moment or is an antiferromagnet in 4 of 7, gave moments to 7 of 18 that have no magnetic order, and made weak magnets' moments several times too large. Its competing phases and elements may have used any of our builds. Put on one zero, their energies agreed within 0.13 meV per atom in nine of ten, but about one magnetic run in fifty ended in another state."}, "notes": ["The values leave out spin–orbit coupling."], "caution": "Some of these results are doubtful; see the notes after them.", "values": {"magnetic_order": "none", "kind_of_order_is_decided_in_this_method": true, "net_moment_μB_per_formula_unit": 0.0, "list_of_orders": [{"order": "parallel spins", "energy_meV_per_magnetic_atom": -1.9}, {"order": "no moments", "energy_meV_per_magnetic_atom": 0}]}, "structure": {"cell": {"a": 4.019, "c": 8.619}, "sites": [["La", "2g", 0, 0.5, 0.3554], ["Rh", "1a", 0, 0, 0], ["Ir", "1b", 0.5, 0.5, 0], ["P", "2g", 0, 0.5, 0.8565], ["O", "1c", 0.5, 0.5, 0.5], ["O", "1d", 0, 0, 0.5]], "relaxed_in": "r²SCAN", "starting_structure": "a calculated one from the Open Quantum Materials Database"}, "ground_state": {"method": "r²SCAN", "program": "dft", "energy_above_hull_meV_per_atom": 0}, "notes_on_the_results": {"notes": ["By their coarse meshes of k-points, the list's energies can be several meV off.", "This is the lowest state found from seven collinear starts. The list's distances and energies, per Rh or Ir atom, are from rougher runs with fewer k-points, on the structure relaxed from parallel spins. The differences below zero are too small for those runs to tell, and the lowest had no final run."]}}